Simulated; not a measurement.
{"material": "ZnO with Cd on 8.33% of the cation sites, stress-free", "series": ["ZnO with 4 X on cation sites, in a cell of 48 formula units, stress-free: the element X changes", "ZnO with n Cd on cation sites, in a cell of 48 formula units, stress-free: the number n changes", "Wurtzites with 4 Cd on cation sites, in a cell of 48 formula units, stress-free: the host changes"], "method": "Plane-wave PAW DFT in our DFT code, with static nuclei, in a neutral periodic cell of 48 formula units, Zn44Cd4O48. Structures were searched with the learned potential PET-MAD, which also proposed the steps, and relaxed on r²SCAN+rVV10's forces at the k-point (¼, ¼, ¼). Values in r²SCAN, PBEsol and LDA are each relaxed again in that functional, on its own lattice, and HSE06's are single points on the r²SCAN+rVV10 structures. Energies, gaps and charges are taken on four k-points that include Γ, after a search for lower electronic states, which also tries spin in the main method, and in the others if the gap is narrow. A gap is between the last filled and the first empty level there, a defect's included. The smooth cutoff is centred at 570 eV, or 510 eV in HSE06. The cell's size and c/a are free, and it keeps its hexagonal or cubic shape. The cations are in one fixed quasi-random arrangement. Coordinations are Hoppe's effective ones, with their weighted bond lengths. The layered structure is the wurtzite's own cell, relaxed with each column's mean buckling held at zero, so it needn't be a minimum. Rock salt and zinc blende have a quasi-random arrangement of their own. Two cells' levels are lined up by the mean electrostatic potential at their O atoms. There is no vibrational, surface or interface energy.", "known_errors": ["The checks against measurements give mean differences, for r²SCAN+rVV10 unless another method is named. Our marks were set beforehand. A value's is in brackets, and changes between compositions or stresses have to be within 50% of their size, with 80% going the right way.", "The lattice constant a, against AlScN and GaScN films: 0.8% off on 13 values (mark 1%); the changes are 31% off; 9 of 9 go the right way. This met our marks.", "The ratio c/a, against AlScN, AlBN, GaScN and ZnMgO films: 0.9% off on 20 values (mark 1.5%); the changes are 33% off; 12 of 12 go the right way. This met our marks.", "The HSE06 gap, against AlScN, AlBN, AlYN and ZnMgO films: 12% off on 13 values (mark 10%); the changes are 39% off; 7 of 8 go the right way. This missed our marks.", "The dopant's share past which rock salt is lower than wurtzite, against where it first appears in films: 33% off on 4 values (mark 25%). This missed our marks. It's 49% against 35 to 40% in AlScN, 37% against 58% in ZnMgO, and 19% against 30% in AlCrN.", "Other dopants weren't checked, nor the effects of vacancies or strain.", "VASP's r²SCAN+rVV10 differs by 1% on 7 energies (of 339 meV per formula unit on average).", "In undoped crystals, on 33 energies (of 350 meV per formula unit on average), the differences from the RPA are 3% for r²SCAN+rVV10, 5% for r²SCAN, 9% for PBEsol, 6% for LDA and 4% for HSE06.", "A doped cell's stress-free phases are searched twice, the second time harder. So a lower form may remain.", "Another quasi-random arrangement of the dopants changed 36 energies between phases by 5% on average, and 27 meV per formula unit at most."], "energy_over_the_wurtzite_phase_meV_per_formula_unit": {"layered hexagonal (held flat)": {"r²SCAN+rVV10": 103.7, "r²SCAN": 114.9, "PBEsol": 117.4, "LDA": 119.8, "HSE06": 128.4, "methods_agree_on_the_sign": "yes"}, "rock salt": {"r²SCAN+rVV10": 141.4, "r²SCAN": 196.0, "PBEsol": 213.6, "LDA": 205.6, "HSE06": 256.6, "methods_agree_on_the_sign": "yes"}, "zinc blende": {"r²SCAN+rVV10": 17.5, "r²SCAN": 18.0, "PBEsol": 14.0, "LDA": 13.1, "HSE06": 22.8, "methods_agree_on_the_sign": "yes"}}, "lowest_of_these": {"r²SCAN+rVV10": "wurtzite", "r²SCAN": "wurtzite", "PBEsol": "wurtzite", "LDA": "wurtzite", "HSE06": "wurtzite"}, "changes": {"from": "ZnO, stress-free", "the layered hexagonal (held flat) phase's energy over the wurtzite phase's, in meV per formula unit": {"r²SCAN+rVV10": -3.9, "r²SCAN": -3.9, "PBEsol": -4.3, "LDA": -4.6, "HSE06": -2.8, "methods_agree_on_the_sign": "yes"}, "the rock salt phase's energy over the wurtzite phase's, in meV per formula unit": {"r²SCAN+rVV10": -10.3, "r²SCAN": -9.9, "PBEsol": -10.6, "LDA": -11.1, "HSE06": -6.8, "methods_agree_on_the_sign": "yes"}, "the zinc blende phase's energy over the wurtzite phase's, in meV per formula unit": {"r²SCAN+rVV10": 0.1, "r²SCAN": 0.0, "PBEsol": 0.0, "LDA": -0.1, "HSE06": -0.1, "methods_agree_on_the_sign": "too close to tell"}, "the wurtzite phase's gap, in eV": {"r²SCAN+rVV10": -0.17, "r²SCAN": -0.17, "PBEsol": -0.16, "LDA": -0.17, "HSE06": -0.22, "methods_agree_on_the_sign": "yes"}, "the wurtzite phase's last filled and first empty levels, in eV": {"HSE06": [-0.02, -0.23]}}, "phases": {"wurtzite": {"search": "PET-MAD relaxed 51 starts, of which 51 kept this phase, and r²SCAN+rVV10 refined 2.", "r²SCAN+rVV10": {"a_A": 3.257, "c_A": 5.233, "c_over_a": 1.607, "mean_u": 0.3804, "least_and_most_buckling_of_a_column_A": [0.53, 0.66], "volume_per_cation_site_A3": 24.03, "by_element": {"Zn": {"coordination": 4.0, "bond_A": 1.969, "bader_charge_e": 1.29}, "Cd": {"coordination": 4.0, "bond_A": 2.166, "bader_charge_e": 1.21}, "O": {"coordination": 3.9, "bond_A": 1.978, "bader_charge_e": -1.28}}}, "r²SCAN": {"a_A": 3.267, "c_A": 5.249}, "PBEsol": {"a_A": 3.259, "c_A": 5.251}, "LDA": {"a_A": 3.218, "c_A": 5.19}, "gap_eV": {"r²SCAN+rVV10": 1.04, "r²SCAN": 1.09, "PBEsol": 0.56, "LDA": 0.64, "HSE06": 2.35}}, "layered hexagonal (held flat)": {"r²SCAN+rVV10": {"a_A": 3.445, "c_A": 4.482, "c_over_a": 1.301, "mean_u": 0.5, "least_and_most_buckling_of_a_column_A": [0.0, 0.0], "volume_per_cation_site_A3": 23.03, "by_element": {"Zn": {"coordination": 4.4, "bond_A": 2.026, "bader_charge_e": 1.31}, "Cd": {"coordination": 4.8, "bond_A": 2.212, "bader_charge_e": 1.23}, "O": {"coordination": 4.3, "bond_A": 2.036, "bader_charge_e": -1.3}}}, "r²SCAN": {"a_A": 3.451, "c_A": 4.51}, "PBEsol": {"a_A": 3.443, "c_A": 4.521}, "LDA": {"a_A": 3.403, "c_A": 4.456}, "gap_eV": {"r²SCAN+rVV10": 1.26, "r²SCAN": 1.31, "PBEsol": 0.77, "LDA": 0.88, "HSE06": 2.51}, "last_filled_and_first_empty_levels'_shifts_from_the_wurtzite_phase_eV": {"HSE06": [-0.12, 0.03]}}, "rock salt": {"search": "PET-MAD relaxed 51 starts, of which 51 kept this phase, and r²SCAN+rVV10 refined 2.", "r²SCAN+rVV10": {"a_A": 4.295, "volume_per_cation_site_A3": 19.81, "by_element": {"Zn": {"coordination": 5.9, "bond_A": 2.133, "bader_charge_e": 1.33}, "Cd": {"coordination": 6.0, "bond_A": 2.267, "bader_charge_e": 1.27}, "O": {"coordination": 5.9, "bond_A": 2.141, "bader_charge_e": -1.33}}}, "r²SCAN": {"a_A": 4.309}, "PBEsol": {"a_A": 4.305}, "LDA": {"a_A": 4.253}, "gap_eV": {"r²SCAN+rVV10": 1.26, "r²SCAN": 1.26, "PBEsol": 0.59, "LDA": 0.78, "HSE06": 2.41}, "last_filled_and_first_empty_levels'_shifts_from_the_wurtzite_phase_eV": {"HSE06": [0.12, 0.18]}}, "zinc blende": {"search": "PET-MAD relaxed 51 starts, of which 51 kept this phase, and r²SCAN+rVV10 refined 2.", "r²SCAN+rVV10": {"a_A": 4.579, "volume_per_cation_site_A3": 24.0, "by_element": {"Zn": {"coordination": 4.0, "bond_A": 1.968, "bader_charge_e": 1.28}, "Cd": {"coordination": 4.0, "bond_A": 2.166, "bader_charge_e": 1.2}, "O": {"coordination": 3.9, "bond_A": 1.977, "bader_charge_e": -1.27}}}, "r²SCAN": {"a_A": 4.593}, "PBEsol": {"a_A": 4.587}, "LDA": {"a_A": 4.53}, "gap_eV": {"r²SCAN+rVV10": 0.93, "r²SCAN": 0.98, "PBEsol": 0.46, "LDA": 0.54, "HSE06": 2.23}, "last_filled_and_first_empty_levels'_shifts_from_the_wurtzite_phase_eV": {"HSE06": [0.01, -0.12]}}}, "r²SCAN+rVV10_structure_of_the_wurtzite_phase": {"cell_A": [[9.77, 0.0, 0.0], [0.0, 11.281, 0.0], [0.0, 0.0, 10.466]], "fractional_positions": {"Zn": "0.9989 0.0020 0.9999; 0.1652 0.2497 0.9988; 0.0018 0.1672 0.2515; 0.1624 0.4161 0.2455; 0.9955 0.0003 0.5005; 0.1618 0.2510 0.5019; 0.9998 0.1671 0.7494; 0.1617 0.4162 0.7555; 0.9981 0.5009 0.9999; 0.1643 0.7496 0.9998; 0.0020 0.6663 0.2509; 0.1632 0.9157 0.2445; 0.9948 0.4996 0.5013; 0.1609 0.7511 0.5003; 0.0008 0.6651 0.7490; 0.1619 0.9160 0.7550; 0.3324 0.9997 0.0008; 0.5008 0.2463 0.0035; 0.3301 0.1691 0.2465; 0.5020 0.4113 0.2460; 0.5052 0.2459 0.4953; 0.3305 0.1645 0.7537; 0.3305 0.5019 0.0067; 0.4988 0.7510 0.9942; 0.3304 0.6715 0.2474; 0.5004 0.9204 0.2452; 0.5024 0.7527 0.5063; 0.3292 0.6725 0.7534; 0.5022 0.9176 0.7539; 0.6683 0.0006 0.9997; 0.8335 0.2492 0.0001; 0.6695 0.1650 0.2496; 0.8370 0.4118 0.2501; 0.6722 0.9986 0.5002; 0.8336 0.2487 0.4999; 0.6693 0.1618 0.7497; 0.8377 0.4142 0.7512; 0.6697 0.4994 0.9995; 0.8363 0.7521 0.9958; 0.8368 0.9204 0.2496; 0.6746 0.4983 0.5019; 0.8363 0.7513 0.5041; 0.6699 0.6699 0.7505; 0.8357 0.9177 0.7504", "Cd": "0.3323 0.9998 0.4978; 0.5002 0.4130 0.7521; 0.3323 0.5012 0.4910; 0.6669 0.6687 0.2502", "O": "0.0006 0.0039 0.1877; 0.1646 0.2508 0.1869; 0.9989 0.1650 0.4407; 0.1484 0.4107 0.4325; 0.0004 0.0016 0.6897; 0.1670 0.2507 0.6917; 0.9996 0.1673 0.9380; 0.1659 0.4173 0.9446; 0.9976 0.5014 0.1883; 0.1642 0.7498 0.1874; 0.9977 0.6643 0.4402; 0.1494 0.9117 0.4319; 0.9999 0.4996 0.6899; 0.1637 0.7527 0.6894; 0.0003 0.6656 0.9375; 0.1649 0.9167 0.9438; 0.3306 0.0018 0.1917; 0.5013 0.2445 0.1915; 0.3309 0.1828 0.4338; 0.5178 0.4102 0.4359; 0.3312 0.9966 0.7061; 0.4997 0.2317 0.6833; 0.3328 0.1671 0.9426; 0.4979 0.4159 0.9601; 0.3335 0.5009 0.1987; 0.4868 0.7584 0.1806; 0.3336 0.6864 0.4352; 0.5162 0.9117 0.4328; 0.3181 0.5083 0.6986; 0.4996 0.7506 0.6957; 0.3312 0.6665 0.9422; 0.5008 0.9191 0.9423; 0.6693 0.9999 0.1880; 0.8354 0.2469 0.1888; 0.6711 0.1628 0.4384; 0.8347 0.4129 0.4385; 0.6684 0.9964 0.6894; 0.8328 0.2488 0.6896; 0.6671 0.1669 0.9388; 0.8344 0.4150 0.9394; 0.6703 0.4864 0.1863; 0.8488 0.7587 0.1830; 0.6683 0.6663 0.4580; 0.8344 0.9142 0.4384; 0.6816 0.5060 0.6897; 0.8368 0.7523 0.6930; 0.6678 0.6668 0.9418; 0.8339 0.9187 0.9385"}}, "run_times": ["one phase's search with PET-MAD, and its r²SCAN+rVV10 relaxations in our DFT code, 6 runs (96 atoms): 58 to 220 s each on 8 vCPUs (AMD EPYC, Intel Xeon).", "one route's r²SCAN+rVV10 relaxations and elastic bands in our DFT code, with starts and steps from PET-MAD (96 atoms): 1,272 s on 8 vCPUs (Intel Xeon).", "r²SCAN+rVV10 single points in our DFT code, with a search for lower electronic states and Bader charges (96 atoms): 978 s on 8 vCPUs (Intel Xeon).", "the phases, bands and saddle relaxed again in r²SCAN, in our DFT code, with steps from PET-MAD (96 atoms): 398 s on 8 vCPUs (Intel Xeon).", "r²SCAN single points in our DFT code, with a search for lower electronic states (96 atoms): 232 s on 8 vCPUs (Intel Xeon).", "the phases, bands and saddle relaxed again in PBEsol, in our DFT code, with steps from PET-MAD (96 atoms): 319 s on 8 vCPUs (Intel Xeon).", "PBEsol single points in our DFT code, with a search for lower electronic states (96 atoms): 1,214 s on 8 vCPUs (Intel Xeon).", "the phases, bands and saddle relaxed again in LDA, in our DFT code, with steps from PET-MAD (96 atoms): 498 s on 8 vCPUs (Intel Xeon).", "LDA single points in our DFT code, with a search for lower electronic states (96 atoms): 477 s on 8 vCPUs (AMD EPYC).", "HSE06 single points in our DFT code, with a search for lower electronic states (96 atoms): 1,959 s on 16 vCPUs (Intel Xeon)."]}